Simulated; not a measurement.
{"material": "amorphous Tm₀.₇Sc₀.₃O₀.₉₁N₀.₃₉ on GaN", "family": "amorphous insulators on GaN and silicon carbide", "design": {"channel": "GaN", "host": "Tm", "guest": "Sc", "share": 0.3, "nitrogen": 0.3}, "what": "one periodic stack of amorphous Tm₀.₇Sc₀.₃O₀.₉₁N₀.₃₉ and GaN(0001), with two interfaces", "formula": "Ga120Sc14Tm33H18N141O48", "method": "Quenched from the melt with the learned potential PET-MAD, and partly relaxed in r²SCAN (our DFT code) with the channel's inner planes held. The barriers use this stack's line-up, HSE06 edges for the channel, and dielectric-dependent PBE0 edges for the vibrating glass. The channel is two mirrored halves, whose backs are capped with hydrogen and face each other across a gap.", "check_against_measurements": {"summary": "Barriers for holes were compared with 18 photoemission values from three groups, mostly of simple oxides on GaN. A change of insulator within one group's values was 0.63 eV off, against 1.03 eV for predicting no change, but among the metal oxides alone it was hardly better than predicting no change. Barriers for electrons failed the same check (1.6 eV off, no better than no change), and oxynitrides, the interface's own dipole and the other properties are unchecked.", "properties": {"barrier for holes": {"bar": "missed, with an error in a change of 0.63 eV, where 0.5 was allowed and predicting no change gives 1.03", "least_change_taken_as_resolved": "0.65 eV"}}, "failed": {"barrier for electrons": "an error in a change of 1.63 eV, against a bar of 0.50 and 1.60 for predicting no change"}}, "known_limit": "Against 12 measured cases on GaN and SiC, ten of this method's conduction edges were within about 0.8 eV, as often high as low. MgO's was about 3 eV too low, and that of an oxide of Al and Ti 1.5 eV too high. So a change in the barrier for electrons between insulators was no better than predicting none. Where our DFT code holds a lanthanide's 4f shell in the core, it uses pslibrary's PAW files with an added f projector. That projector was set by agreement with VASP, so a repeat in VASP isn't wholly independent.", "caveats": ["The learned potential treated Tm as Lu. DFT has Tm with its 4f shell in the core, so the edges leave out any 4f levels.", "By our own rule, a cell is partly crystallised if its cations' strongest Bragg peak is over half a perfect crystal's. Glassy ones have 0.15 to 0.4 of it, and some lie between.", "The hybrid's gaps of these glasses can miss those of real films by about 2 eV either way. Silica's is 9.9 eV against a measured 8.9 (Afanas'ev and Stesmans, 2000), and MgO's barriers on GaN are 2.3 eV for holes and 0.1 for electrons, against a measured 1.2 and 2.8 (Supardan and colleagues, 2019)."], "quench_ps": 13.8, "partly_crystallised": false, "strongest_bragg_peak_of_the_cations": 0.289, "barriers_ev": {"electrons": 0.936, "holes": -0.279}, "r2scan_gap_at_one_k_point_ev": 1.13, "largest_force_left_ev_angstrom": 0.172, "structure_from_learned_potential": {"lattice_angstrom": [[9.567, 5.524, 0.0], [-9.567, 5.524, 0.0], [0.0, 0.0, 47.511]], "sites_fractional": [["Ga", 0.9816, 0.4856, 0.5947], ["Ga", 0.1648, 0.8318, 0.5908], ["Ga", 0.9944, 0.996, 0.592], ["Ga", 0.1657, 0.3322, 0.5887], ["Ga", 0.3299, 0.6666, 0.5902], ["Ga", 0.3363, 0.1651, 0.5855], ["Ga", 0.5002, 0.5013, 0.5877], ["Ga", 0.6639, 0.8324, 0.5924], ["Ga", 0.5033, 0.0204, 0.5922], ["Ga", 0.6468, 0.3135, 0.5907], ["Ga", 0.8313, 0.6631, 0.5894], ["Ga", 0.8313, 0.1625, 0.5926], ["N", 0.1554, 0.6569, 0.5787], ["N", 0.3317, 0.9974, 0.5756], ["N", 0.165, 0.1615, 0.5777], ["N", 0.332, 0.5009, 0.5763], ["N", 0.4985, 0.8418, 0.5799], ["N", 0.4962, 0.3332, 0.5749], ["N", 0.6661, 0.6699, 0.5766], ["N", 0.8299, 0.9975, 0.578], ["N", 0.6731, 0.1657, 0.5756], ["N", 0.8194, 0.4882, 0.5783], ["N", 0.9982, 0.8326, 0.5769], ["N", 0.9958, 0.3288, 0.5779], ["Ga", 0.1642, 0.6644, 0.5369], ["Ga", 0.3333, 0.9984, 0.5348], ["Ga", 0.1653, 0.1652, 0.5355], ["Ga", 0.3331, 0.5003, 0.5353], ["Ga", 0.5004, 0.8353, 0.537], ["Ga", 0.501, 0.3341, 0.5343], ["Ga", 0.6675, 0.6683, 0.5356], ["Ga", 0.8326, 1.0, 0.5366], ["Ga", 0.6681, 0.1664, 0.5354], ["Ga", 0.8322, 0.4982, 0.5366], ["Ga", 0.0002, 0.8338, 0.536], ["Ga", 0.9981, 0.3329, 0.5365], ["N", 0.0, 0.5, 0.5224], ["N", 0.1667, 0.8333, 0.5224], ["N", 0.0, 0.0, 0.5224], ["N", 0.1667, 0.3333, 0.5224], ["N", 0.3333, 0.6667, 0.5224], ["N", 0.3333, 0.1667, 0.5224], ["N", 0.5, 0.5, 0.5224], ["N", 0.6667, 0.8333, 0.5224], ["N", 0.5, 0.0, 0.5224], ["N", 0.6667, 0.3333, 0.5224], ["N", 0.8333, 0.6667, 0.5224], ["N", 0.8333, 0.1667, 0.5224], ["Ga", 0.0, 0.5, 0.4812], ["Ga", 0.1667, 0.8333, 0.4812], ["Ga", 0.0, 0.0, 0.4812], ["Ga", 0.1667, 0.3333, 0.4812], ["Ga", 0.3333, 0.6667, 0.4812], ["Ga", 0.3333, 0.1667, 0.4812], ["Ga", 0.5, 0.5, 0.4812], ["Ga", 0.6667, 0.8333, 0.4812], ["Ga", 0.5, 0.0, 0.4812], ["Ga", 0.6667, 0.3333, 0.4812], ["Ga", 0.8333, 0.6667, 0.4812], ["Ga", 0.8333, 0.1667, 0.4812], ["N", 0.1667, 0.6667, 0.4677], ["N", 0.3333, 1.0, 0.4677], ["N", 0.1667, 0.1667, 0.4677], ["N", 0.3333, 0.5, 0.4677], ["N", 0.5, 0.8333, 0.4677], ["N", 0.5, 0.3333, 0.4677], ["N", 0.6667, 0.6667, 0.4677], ["N", 0.8333, 1.0, 0.4677], ["N", 0.6667, 0.1667, 0.4677], ["N", 0.8333, 0.5, 0.4677], ["N", 0.0, 0.8333, 0.4677], ["N", 1.0, 0.3333, 0.4677], ["Ga", 0.1667, 0.6667, 0.4266], ["Ga", 0.3333, 1.0, 0.4266], ["Ga", 0.1667, 0.1667, 0.4266], ["Ga", 0.3333, 0.5, 0.4266], ["Ga", 0.5, 0.8333, 0.4266], ["Ga", 0.5, 0.3333, 0.4266], ["Ga", 0.6667, 0.6667, 0.4266], ["Ga", 0.8333, 1.0, 0.4266], ["Ga", 0.6667, 0.1667, 0.4266], ["Ga", 0.8333, 0.5, 0.4266], ["Ga", 0.0, 0.8333, 0.4266], ["Ga", 1.0, 0.3333, 0.4266], ["N", 0.0, 0.5, 0.4131], ["N", 0.1667, 0.8333, 0.4131], ["N", 0.0, 0.0, 0.4131], ["N", 0.1667, 0.3333, 0.4131], ["N", 0.3333, 0.6667, 0.4131], ["N", 0.3333, 0.1667, 0.4131], ["N", 0.5, 0.5, 0.4131], ["N", 0.6667, 0.8333, 0.4131], ["N", 0.5, 0.0, 0.4131], ["N", 0.6667, 0.3333, 0.4131], ["N", 0.8333, 0.6667, 0.4131], ["N", 0.8333, 0.1667, 0.4131], ["Ga", 0.0, 0.5, 0.3719], ["Ga", 0.1667, 0.8333, 0.3719], ["Ga", 0.0, 0.0, 0.3719], ["Ga", 0.1667, 0.3333, 0.3719], ["Ga", 0.3333, 0.6667, 0.3719], ["Ga", 0.3333, 0.1667, 0.3719], ["Ga", 0.5, 0.5, 0.3719], ["Ga", 0.6667, 0.8333, 0.3719], ["Ga", 0.5, 0.0, 0.3719], ["Ga", 0.6667, 0.3333, 0.3719], ["Ga", 0.8333, 0.6667, 0.3719], ["Ga", 0.8333, 0.1667, 0.3719], ["N", 0.1667, 0.6667, 0.3584], ["N", 0.3333, 1.0, 0.3584], ["N", 0.1667, 0.1667, 0.3584], ["N", 0.3333, 0.5, 0.3584], ["N", 0.5, 0.8333, 0.3584], ["N", 0.5, 0.3333, 0.3584], ["N", 0.6667, 0.6667, 0.3584], ["N", 0.8333, 1.0, 0.3584], ["N", 0.6667, 0.1667, 0.3584], ["N", 0.8333, 0.5, 0.3584], ["N", 0.0, 0.8333, 0.3584], ["N", 1.0, 0.3333, 0.3584], ["H", 0.3333, 1.0, 0.337], ["H", 0.1667, 0.1667, 0.337], ["H", 0.3333, 0.5, 0.337], ["H", 0.5, 0.8333, 0.337], ["H", 0.6667, 0.6667, 0.337], ["H", 0.6667, 0.1667, 0.337], ["H", 0.8333, 0.5, 0.337], ["H", 0.0, 0.8333, 0.337], ["H", 1.0, 0.3333, 0.337], ["Ga", 0.0015, 0.5076, 0.0083], ["Ga", 0.1612, 0.8275, 0.9967], ["Ga", 0.0107, 0.0085, 0.0022], ["Ga", 0.1727, 0.3478, 0.9984], ["Ga", 0.347, 0.6762, 0.9976], ["Ga", 0.3307, 0.169, 0.0007], ["Ga", 0.5038, 0.5039, 0.9987], ["Ga", 0.6683, 0.8417, 0.9996], ["Ga", 0.4938, 0.0076, 0.9938], ["Ga", 0.6745, 0.3447, 0.9989], ["Ga", 0.8348, 0.6819, 0.0007], ["Ga", 0.8309, 0.1669, 0.0072], ["N", 0.1743, 0.6686, 0.0134], ["N", 0.328, 0.999, 0.0122], ["N", 0.171, 0.1816, 0.0141], ["N", 0.3388, 0.5071, 0.0131], ["N", 0.5042, 0.8471, 0.0124], ["N", 0.5035, 0.3358, 0.0128], ["N", 0.6639, 0.673, 0.0136], ["N", 0.8384, 0.0043, 0.0143], ["N", 0.6654, 0.1718, 0.0119], ["N", 0.8364, 0.5118, 0.0142], ["N", 0.0053, 0.8394, 0.0145], ["N", 0.9995, 0.3367, 0.0132], ["Ga", 0.1711, 0.6704, 0.0551], ["Ga", 0.3329, 0.9993, 0.0534], ["Ga", 0.1681, 0.169, 0.0549], ["Ga", 0.3348, 0.5016, 0.0541], ["Ga", 0.5004, 0.8358, 0.0535], ["Ga", 0.4998, 0.3337, 0.0541], ["Ga", 0.6653, 0.667, 0.0546], ["Ga", 0.8335, 0.9978, 0.0557], ["Ga", 0.6628, 0.1661, 0.0544], ["Ga", 0.8313, 0.5013, 0.0558], ["Ga", 0.0018, 0.8339, 0.0549], ["Ga", 0.0021, 0.3334, 0.0562], ["N", 0.0, 0.5, 0.0681], ["N", 0.1667, 0.8333, 0.0681], ["N", 0.0, 0.0, 0.0681], ["N", 0.1667, 0.3333, 0.0681], ["N", 0.3333, 0.6667, 0.0681], ["N", 0.3333, 0.1667, 0.0681], ["N", 0.5, 0.5, 0.0681], ["N", 0.6667, 0.8333, 0.0681], ["N", 0.5, 0.0, 0.0681], ["N", 0.6667, 0.3333, 0.0681], ["N", 0.8333, 0.6667, 0.0681], ["N", 0.8333, 0.1667, 0.0681], ["Ga", 0.0, 0.5, 0.1093], ["Ga", 0.1667, 0.8333, 0.1093], ["Ga", 0.0, 0.0, 0.1093], ["Ga", 0.1667, 0.3333, 0.1093], ["Ga", 0.3333, 0.6667, 0.1093], ["Ga", 0.3333, 0.1667, 0.1093], ["Ga", 0.5, 0.5, 0.1093], ["Ga", 0.6667, 0.8333, 0.1093], ["Ga", 0.5, 0.0, 0.1093], ["Ga", 0.6667, 0.3333, 0.1093], ["Ga", 0.8333, 0.6667, 0.1093], ["Ga", 0.8333, 0.1667, 0.1093], ["N", 0.1667, 0.6667, 0.1228], ["N", 0.3333, 1.0, 0.1228], ["N", 0.1667, 0.1667, 0.1228], ["N", 0.3333, 0.5, 0.1228], ["N", 0.5, 0.8333, 0.1228], ["N", 0.5, 0.3333, 0.1228], ["N", 0.6667, 0.6667, 0.1228], ["N", 0.8333, 1.0, 0.1228], ["N", 0.6667, 0.1667, 0.1228], ["N", 0.8333, 0.5, 0.1228], ["N", 0.0, 0.8333, 0.1228], ["N", 1.0, 0.3333, 0.1228], ["Ga", 0.1667, 0.6667, 0.164], ["Ga", 0.3333, 1.0, 0.164], ["Ga", 0.1667, 0.1667, 0.164], ["Ga", 0.3333, 0.5, 0.164], ["Ga", 0.5, 0.8333, 0.164], ["Ga", 0.5, 0.3333, 0.164], ["Ga", 0.6667, 0.6667, 0.164], ["Ga", 0.8333, 1.0, 0.164], ["Ga", 0.6667, 0.1667, 0.164], ["Ga", 0.8333, 0.5, 0.164], ["Ga", 0.0, 0.8333, 0.164], ["Ga", 1.0, 0.3333, 0.164], ["N", 0.0, 0.5, 0.1775], ["N", 0.1667, 0.8333, 0.1775], ["N", 0.0, 0.0, 0.1775], ["N", 0.1667, 0.3333, 0.1775], ["N", 0.3333, 0.6667, 0.1775], ["N", 0.3333, 0.1667, 0.1775], ["N", 0.5, 0.5, 0.1775], ["N", 0.6667, 0.8333, 0.1775], ["N", 0.5, 0.0, 0.1775], ["N", 0.6667, 0.3333, 0.1775], ["N", 0.8333, 0.6667, 0.1775], ["N", 0.8333, 0.1667, 0.1775], ["Ga", 0.0, 0.5, 0.2187], ["Ga", 0.1667, 0.8333, 0.2187], ["Ga", 0.0, 0.0, 0.2187], ["Ga", 0.1667, 0.3333, 0.2187], ["Ga", 0.3333, 0.6667, 0.2187], ["Ga", 0.3333, 0.1667, 0.2187], ["Ga", 0.5, 0.5, 0.2187], ["Ga", 0.6667, 0.8333, 0.2187], ["Ga", 0.5, 0.0, 0.2187], ["Ga", 0.6667, 0.3333, 0.2187], ["Ga", 0.8333, 0.6667, 0.2187], ["Ga", 0.8333, 0.1667, 0.2187], ["N", 0.1667, 0.6667, 0.2321], ["N", 0.3333, 1.0, 0.2321], ["N", 0.1667, 0.1667, 0.2321], ["N", 0.3333, 0.5, 0.2321], ["N", 0.5, 0.8333, 0.2321], ["N", 0.5, 0.3333, 0.2321], ["N", 0.6667, 0.6667, 0.2321], ["N", 0.8333, 1.0, 0.2321], ["N", 0.6667, 0.1667, 0.2321], ["N", 0.8333, 0.5, 0.2321], ["N", 0.0, 0.8333, 0.2321], ["N", 1.0, 0.3333, 0.2321], ["H", 0.3333, 1.0, 0.2536], ["H", 0.1667, 0.1667, 0.2536], ["H", 0.3333, 0.5, 0.2536], ["H", 0.5, 0.8333, 0.2536], ["H", 0.6667, 0.6667, 0.2536], ["H", 0.6667, 0.1667, 0.2536], ["H", 0.8333, 0.5, 0.2536], ["H", 0.0, 0.8333, 0.2536], ["H", 1.0, 0.3333, 0.2536], ["O", 0.8656, 0.7561, 0.9085], ["Tm", 0.0771, 0.5166, 0.8725], ["Sc", 0.6729, 0.6255, 0.6503], ["Tm", 0.5042, 0.3143, 0.9392], ["Tm", 0.3366, 0.0318, 0.6523], ["O", 0.0909, 0.161, 0.8584], ["N", 0.4769, 0.0199, 0.954], ["O", 0.2052, 0.5094, 0.6747], ["O", 0.6714, 0.4608, 0.6737], ["Tm", 0.4162, 0.0445, 0.8295], ["O", 0.2552, 0.5659, 0.8437], ["O", 0.5119, 0.4917, 0.626], ["O", 0.856, 0.3327, 0.7646], ["O", 0.5702, 0.7064, 0.8437], ["O", 0.2578, 0.5979, 0.9021], ["Tm", 0.9404, 0.8449, 0.7571], ["O", 0.9682, 0.1144, 0.9169], ["N", 0.1844, 0.852, 0.6297], ["Tm", 0.9583, 0.9986, 0.8307], ["O", 0.6265, 0.2229, 0.8072], ["Tm", 0.4995, 0.3922, 0.7088], ["N", 0.9514, 0.4566, 0.6352], ["O", 0.3139, 0.3896, 0.7304], ["Tm", 0.0601, 0.7992, 0.8863], ["Tm", 0.0053, 0.8425, 0.6523], ["O", 0.5101, 0.6114, 0.6783], ["Tm", 0.1429, 0.6458, 0.6488], ["N", 0.5835, 0.819, 0.7923], ["N", 0.8395, 0.0892, 0.8092], ["Sc", 0.6487, 0.9279, 0.833], ["Sc", 0.8293, 0.0028, 0.6581], ["O", 0.3319, 0.6534, 0.6291], ["O", 0.4861, 0.2322, 0.8572], ["Sc", 0.0168, 0.5394, 0.7579], ["O", 0.492, 0.4735, 0.7935], ["N", 0.9864, 0.6939, 0.7398], ["Tm", 0.4286, 0.8185, 0.7625], ["N", 0.3407, 0.1708, 0.8038], ["Sc", 0.2776, 0.9786, 0.9418], ["O", 0.4595, 0.7402, 0.7232], ["Tm", 0.879, 0.2361, 0.7197], ["N", 0.8764, 0.3178, 0.8614], ["Sc", 0.1522, 0.2072, 0.9393], ["N", 0.3686, 0.6808, 0.9582], ["O", 0.8279, 0.7169, 0.9637], ["Tm", 0.841, 0.6, 0.7031], ["Tm", 0.7033, 0.3703, 0.8703], ["O", 0.1682, 0.3192, 0.6272], ["Tm", 0.3037, 0.0349, 0.7663], ["O", 0.6624, 0.5836, 0.7264], ["Tm", 0.8662, 0.9016, 0.9389], ["Tm", 0.2042, 0.6733, 0.8139], ["O", 0.706, 0.3866, 0.9615], ["Tm", 0.3306, 0.3149, 0.7707], ["O", 0.6624, 0.4386, 0.9076], ["O", 0.968, 0.9907, 0.6309], ["O", 0.5459, 0.7222, 0.9035], ["O", 0.3112, 0.1655, 0.9615], ["Sc", 0.9239, 0.1529, 0.8783], ["Tm", 0.0207, 0.3167, 0.6538], ["O", 0.0009, 0.586, 0.9093], ["O", 0.8558, 0.7888, 0.7993], ["Tm", 0.7193, 0.3122, 0.654], ["Sc", 0.41, 0.7003, 0.8682], ["O", 0.6607, 0.8196, 0.6325], ["Sc", 0.7454, 0.9817, 0.7722], ["O", 0.7928, 0.8886, 0.7405], ["N", 0.9754, 0.1599, 0.6877], ["O", 0.8141, 0.7643, 0.6821], ["O", 0.9878, 0.5416, 0.8016], ["Tm", 0.5252, 0.864, 0.9377], ["N", 0.5306, 0.1732, 0.6233], ["Tm", 0.261, 0.5392, 0.7189], ["O", 0.3224, 0.8897, 0.7959], ["Tm", 0.2813, 0.1869, 0.878], ["O", 0.4667, 0.8957, 0.8509], ["N", 0.7119, 0.5201, 0.8391], ["N", 0.1665, 0.9931, 0.6812], ["O", 0.4612, 0.2539, 0.7467], ["Tm", 0.6431, 0.2363, 0.7598], ["Sc", 0.6264, 0.6692, 0.8054], ["Tm", 0.4864, 0.778, 0.6592], ["O", 0.5052, 0.4855, 0.9601], ["O", 0.0386, 0.692, 0.6807], ["Sc", 0.6537, 0.7548, 0.7122], ["O", 0.0402, 0.4445, 0.7232], ["Sc", 0.9125, 0.6594, 0.8261], ["O", 0.3352, 0.2835, 0.6793], ["Tm", 0.5489, 0.0077, 0.7071], ["Tm", 0.165, 0.8505, 0.7114], ["N", 0.2334, 0.9978, 0.9002], ["Tm", 0.7305, 0.7419, 0.8741], ["Tm", 0.8543, 0.2942, 0.8132], ["O", 0.8386, 0.6692, 0.628], ["O", 0.822, 0.1535, 0.6334], ["N", 0.3266, 0.3208, 0.9132], ["Tm", 0.83, 0.5745, 0.9346], ["O", 0.3548, 0.9302, 0.7343], ["N", 0.0913, 0.6933, 0.8502], ["Tm", 0.3422, 0.4399, 0.6527], ["O", 0.166, 0.3767, 0.9594], ["O", 0.6946, 0.8911, 0.9614], ["Sc", 0.533, 0.3485, 0.8189], ["O", 0.2292, 0.6207, 0.7657], ["Tm", 0.394, 0.5332, 0.929], ["Sc", 0.1502, 0.1404, 0.7019], ["O", 0.6618, 0.9218, 0.6858], ["N", 0.1381, 0.7798, 0.958], ["O", 0.0322, 0.0294, 0.9642], ["N", 0.7028, 0.2351, 0.698], ["O", 0.3874, 0.8957, 0.6744], ["N", 0.6321, 0.047, 0.7502], ["Tm", 0.1596, 0.6101, 0.9415], ["N", 0.795, 0.9582, 0.8632], ["O", 0.9357, 0.8177, 0.8532], ["N", 0.1348, 0.0311, 0.7441]]}, "structure_after_r2scan": {"lattice_angstrom": [[9.567, 5.524, 0.0], [-9.567, 5.524, 0.0], [0.0, 0.0, 47.511]], "sites_fractional": [["Ga", 0.981, 0.4822, 0.594], ["Ga", 0.1653, 0.8358, 0.5914], ["Ga", 0.9939, 0.9947, 0.5929], ["Ga", 0.1654, 0.33, 0.5894], ["Ga", 0.3316, 0.6672, 0.5896], ["Ga", 0.3407, 0.1628, 0.588], ["Ga", 0.4991, 0.4993, 0.5876], ["Ga", 0.6617, 0.8287, 0.5938], ["Ga", 0.5013, 0.0172, 0.592], ["Ga", 0.6459, 0.3135, 0.5894], ["Ga", 0.8321, 0.6633, 0.5894], ["Ga", 0.8316, 0.1612, 0.5926], ["N", 0.1557, 0.6586, 0.5791], ["N", 0.3316, 0.9956, 0.5752], ["N", 0.167, 0.1601, 0.5786], ["N", 0.3311, 0.4992, 0.5764], ["N", 0.5001, 0.8411, 0.5793], ["N", 0.4949, 0.3321, 0.5746], ["N", 0.6655, 0.6683, 0.5768], ["N", 0.8286, 0.9951, 0.5786], ["N", 0.6731, 0.1646, 0.5757], ["N", 0.8195, 0.4879, 0.5779], ["N", 0.9976, 0.8328, 0.5769], ["N", 0.9963, 0.3259, 0.5775], ["Ga", 0.1641, 0.6651, 0.5372], ["Ga", 0.3332, 0.9987, 0.535], ["Ga", 0.1661, 0.1649, 0.5365], ["Ga", 0.3328, 0.5, 0.5355], ["Ga", 0.5013, 0.8358, 0.5372], ["Ga", 0.4999, 0.3334, 0.5343], ["Ga", 0.6675, 0.6684, 0.536], ["Ga", 0.8324, 0.9994, 0.5371], ["Ga", 0.6682, 0.166, 0.5355], ["Ga", 0.8319, 0.4982, 0.5366], ["Ga", 0.0003, 0.8341, 0.5363], ["Ga", 0.9985, 0.3324, 0.5365], ["N", 0.0, 0.5, 0.5224], ["N", 0.1667, 0.8333, 0.5224], ["N", 0.0, 0.0, 0.5224], ["N", 0.1667, 0.3333, 0.5224], ["N", 0.3333, 0.6667, 0.5224], ["N", 0.3333, 0.1667, 0.5224], ["N", 0.5, 0.5, 0.5224], ["N", 0.6667, 0.8333, 0.5224], ["N", 0.5, 0.0, 0.5224], ["N", 0.6667, 0.3333, 0.5224], ["N", 0.8333, 0.6667, 0.5224], ["N", 0.8333, 0.1667, 0.5224], ["Ga", 0.0, 0.5, 0.4812], ["Ga", 0.1667, 0.8333, 0.4812], ["Ga", 0.0, 0.0, 0.4812], ["Ga", 0.1667, 0.3333, 0.4812], ["Ga", 0.3333, 0.6667, 0.4812], ["Ga", 0.3333, 0.1667, 0.4812], ["Ga", 0.5, 0.5, 0.4812], ["Ga", 0.6667, 0.8333, 0.4812], ["Ga", 0.5, 0.0, 0.4812], ["Ga", 0.6667, 0.3333, 0.4812], ["Ga", 0.8333, 0.6667, 0.4812], ["Ga", 0.8333, 0.1667, 0.4812], ["N", 0.1667, 0.6667, 0.4677], ["N", 0.3333, 1.0, 0.4677], ["N", 0.1667, 0.1667, 0.4677], ["N", 0.3333, 0.5, 0.4677], ["N", 0.5, 0.8333, 0.4677], ["N", 0.5, 0.3333, 0.4677], ["N", 0.6667, 0.6667, 0.4677], ["N", 0.8333, 1.0, 0.4677], ["N", 0.6667, 0.1667, 0.4677], ["N", 0.8333, 0.5, 0.4677], ["N", 0.0, 0.8333, 0.4677], ["N", 1.0, 0.3333, 0.4677], ["Ga", 0.1667, 0.6667, 0.4266], ["Ga", 0.3333, 1.0, 0.4266], ["Ga", 0.1667, 0.1667, 0.4266], ["Ga", 0.3333, 0.5, 0.4266], ["Ga", 0.5, 0.8333, 0.4266], ["Ga", 0.5, 0.3333, 0.4266], ["Ga", 0.6667, 0.6667, 0.4266], ["Ga", 0.8333, 1.0, 0.4266], ["Ga", 0.6667, 0.1667, 0.4266], ["Ga", 0.8333, 0.5, 0.4266], ["Ga", 0.0, 0.8333, 0.4266], ["Ga", 1.0, 0.3333, 0.4266], ["N", 0.0, 0.5, 0.4131], ["N", 0.1667, 0.8333, 0.4131], ["N", 0.0, 0.0, 0.4131], ["N", 0.1667, 0.3333, 0.4131], ["N", 0.3333, 0.6667, 0.4131], ["N", 0.3333, 0.1667, 0.4131], ["N", 0.5, 0.5, 0.4131], ["N", 0.6667, 0.8333, 0.4131], ["N", 0.5, 0.0, 0.4131], ["N", 0.6667, 0.3333, 0.4131], ["N", 0.8333, 0.6667, 0.4131], ["N", 0.8333, 0.1667, 0.4131], ["Ga", 0.0, 0.5, 0.3719], ["Ga", 0.1667, 0.8333, 0.3719], ["Ga", 0.0, 0.0, 0.3719], ["Ga", 0.1667, 0.3333, 0.3719], ["Ga", 0.3333, 0.6667, 0.3719], ["Ga", 0.3333, 0.1667, 0.3719], ["Ga", 0.5, 0.5, 0.3719], ["Ga", 0.6667, 0.8333, 0.3719], ["Ga", 0.5, 0.0, 0.3719], ["Ga", 0.6667, 0.3333, 0.3719], ["Ga", 0.8333, 0.6667, 0.3719], ["Ga", 0.8333, 0.1667, 0.3719], ["N", 0.1667, 0.6667, 0.3584], ["N", 0.3333, 1.0, 0.3584], ["N", 0.1667, 0.1667, 0.3584], ["N", 0.3333, 0.5, 0.3584], ["N", 0.5, 0.8333, 0.3584], ["N", 0.5, 0.3333, 0.3584], ["N", 0.6667, 0.6667, 0.3584], ["N", 0.8333, 1.0, 0.3584], ["N", 0.6667, 0.1667, 0.3584], ["N", 0.8333, 0.5, 0.3584], ["N", 0.0, 0.8333, 0.3584], ["N", 1.0, 0.3333, 0.3584], ["H", 0.3333, 1.0, 0.337], ["H", 0.1667, 0.1667, 0.337], ["H", 0.3333, 0.5, 0.337], ["H", 0.5, 0.8333, 0.337], ["H", 0.6667, 0.6667, 0.337], ["H", 0.6667, 0.1667, 0.337], ["H", 0.8333, 0.5, 0.337], ["H", 0.0, 0.8333, 0.337], ["H", 1.0, 0.3333, 0.337], ["Ga", 0.0019, 0.5076, 0.0076], ["Ga", 0.16, 0.8202, 0.997], ["Ga", 0.0115, 0.0047, 0.0014], ["Ga", 0.1735, 0.3458, 0.9985], ["Ga", 0.3499, 0.6738, 0.9974], ["Ga", 0.3312, 0.1658, 0.0006], ["Ga", 0.505, 0.5, 0.9987], ["Ga", 0.6698, 0.8402, 0.9988], ["Ga", 0.4944, 0.0042, 0.9939], ["Ga", 0.6755, 0.3413, 0.9993], ["Ga", 0.8346, 0.6794, 0.0004], ["Ga", 0.8317, 0.1649, 0.0064], ["N", 0.1764, 0.6652, 0.014], ["N", 0.3278, 0.9956, 0.0122], ["N", 0.1709, 0.1787, 0.0138], ["N", 0.3401, 0.5038, 0.0131], ["N", 0.5066, 0.8452, 0.0124], ["N", 0.504, 0.3322, 0.0132], ["N", 0.6642, 0.6714, 0.0134], ["N", 0.8402, 0.0027, 0.0139], ["N", 0.6662, 0.1688, 0.0123], ["N", 0.8364, 0.5102, 0.0144], ["N", 0.0052, 0.8361, 0.0145], ["N", 0.0001, 0.336, 0.013], ["Ga", 0.1712, 0.6698, 0.0551], ["Ga", 0.3326, 0.9987, 0.0532], ["Ga", 0.168, 0.1687, 0.0545], ["Ga", 0.335, 0.5014, 0.0539], ["Ga", 0.5008, 0.8356, 0.0533], ["Ga", 0.4997, 0.3333, 0.0541], ["Ga", 0.6653, 0.6671, 0.0542], ["Ga", 0.8337, 0.9977, 0.0553], ["Ga", 0.6629, 0.1656, 0.0543], ["Ga", 0.8316, 0.5014, 0.0556], ["Ga", 0.0015, 0.8334, 0.0547], ["Ga", 0.0019, 0.3334, 0.0558], ["N", 0.0, 0.5, 0.0681], ["N", 0.1667, 0.8333, 0.0681], ["N", 0.0, 0.0, 0.0681], ["N", 0.1667, 0.3333, 0.0681], ["N", 0.3333, 0.6667, 0.0681], ["N", 0.3333, 0.1667, 0.0681], ["N", 0.5, 0.5, 0.0681], ["N", 0.6667, 0.8333, 0.0681], ["N", 0.5, 0.0, 0.0681], ["N", 0.6667, 0.3333, 0.0681], ["N", 0.8333, 0.6667, 0.0681], ["N", 0.8333, 0.1667, 0.0681], ["Ga", 0.0, 0.5, 0.1093], ["Ga", 0.1667, 0.8333, 0.1093], ["Ga", 0.0, 0.0, 0.1093], ["Ga", 0.1667, 0.3333, 0.1093], ["Ga", 0.3333, 0.6667, 0.1093], ["Ga", 0.3333, 0.1667, 0.1093], ["Ga", 0.5, 0.5, 0.1093], ["Ga", 0.6667, 0.8333, 0.1093], ["Ga", 0.5, 0.0, 0.1093], ["Ga", 0.6667, 0.3333, 0.1093], ["Ga", 0.8333, 0.6667, 0.1093], ["Ga", 0.8333, 0.1667, 0.1093], ["N", 0.1667, 0.6667, 0.1228], ["N", 0.3333, 1.0, 0.1228], ["N", 0.1667, 0.1667, 0.1228], ["N", 0.3333, 0.5, 0.1228], ["N", 0.5, 0.8333, 0.1228], ["N", 0.5, 0.3333, 0.1228], ["N", 0.6667, 0.6667, 0.1228], ["N", 0.8333, 1.0, 0.1228], ["N", 0.6667, 0.1667, 0.1228], ["N", 0.8333, 0.5, 0.1228], ["N", 0.0, 0.8333, 0.1228], ["N", 1.0, 0.3333, 0.1228], ["Ga", 0.1667, 0.6667, 0.164], ["Ga", 0.3333, 1.0, 0.164], ["Ga", 0.1667, 0.1667, 0.164], ["Ga", 0.3333, 0.5, 0.164], ["Ga", 0.5, 0.8333, 0.164], ["Ga", 0.5, 0.3333, 0.164], ["Ga", 0.6667, 0.6667, 0.164], ["Ga", 0.8333, 1.0, 0.164], ["Ga", 0.6667, 0.1667, 0.164], ["Ga", 0.8333, 0.5, 0.164], ["Ga", 0.0, 0.8333, 0.164], ["Ga", 1.0, 0.3333, 0.164], ["N", 0.0, 0.5, 0.1775], ["N", 0.1667, 0.8333, 0.1775], ["N", 0.0, 0.0, 0.1775], ["N", 0.1667, 0.3333, 0.1775], ["N", 0.3333, 0.6667, 0.1775], ["N", 0.3333, 0.1667, 0.1775], ["N", 0.5, 0.5, 0.1775], ["N", 0.6667, 0.8333, 0.1775], ["N", 0.5, 0.0, 0.1775], ["N", 0.6667, 0.3333, 0.1775], ["N", 0.8333, 0.6667, 0.1775], ["N", 0.8333, 0.1667, 0.1775], ["Ga", 0.0, 0.5, 0.2187], ["Ga", 0.1667, 0.8333, 0.2187], ["Ga", 0.0, 0.0, 0.2187], ["Ga", 0.1667, 0.3333, 0.2187], ["Ga", 0.3333, 0.6667, 0.2187], ["Ga", 0.3333, 0.1667, 0.2187], ["Ga", 0.5, 0.5, 0.2187], ["Ga", 0.6667, 0.8333, 0.2187], ["Ga", 0.5, 0.0, 0.2187], ["Ga", 0.6667, 0.3333, 0.2187], ["Ga", 0.8333, 0.6667, 0.2187], ["Ga", 0.8333, 0.1667, 0.2187], ["N", 0.1667, 0.6667, 0.2321], ["N", 0.3333, 1.0, 0.2321], ["N", 0.1667, 0.1667, 0.2321], ["N", 0.3333, 0.5, 0.2321], ["N", 0.5, 0.8333, 0.2321], ["N", 0.5, 0.3333, 0.2321], ["N", 0.6667, 0.6667, 0.2321], ["N", 0.8333, 1.0, 0.2321], ["N", 0.6667, 0.1667, 0.2321], ["N", 0.8333, 0.5, 0.2321], ["N", 0.0, 0.8333, 0.2321], ["N", 1.0, 0.3333, 0.2321], ["H", 0.3333, 1.0, 0.2536], ["H", 0.1667, 0.1667, 0.2536], ["H", 0.3333, 0.5, 0.2536], ["H", 0.5, 0.8333, 0.2536], ["H", 0.6667, 0.6667, 0.2536], ["H", 0.6667, 0.1667, 0.2536], ["H", 0.8333, 0.5, 0.2536], ["H", 0.0, 0.8333, 0.2536], ["H", 1.0, 0.3333, 0.2536], ["O", 0.8745, 0.7437, 0.9084], ["Tm", 0.0863, 0.4988, 0.8736], ["Sc", 0.6744, 0.6129, 0.6505], ["Tm", 0.5102, 0.2997, 0.9395], ["Tm", 0.337, 0.0401, 0.6559], ["O", 0.0982, 0.1422, 0.8568], ["N", 0.4766, 0.0143, 0.9542], ["O", 0.2232, 0.512, 0.6741], ["O", 0.6801, 0.4509, 0.6724], ["Tm", 0.4303, 0.0277, 0.8311], ["O", 0.2643, 0.5449, 0.8451], ["O", 0.5091, 0.4827, 0.6258], ["O", 0.838, 0.328, 0.7627], ["O", 0.578, 0.6879, 0.8428], ["O", 0.2706, 0.5908, 0.9031], ["Tm", 0.9463, 0.8371, 0.7563], ["O", 0.9775, 0.1063, 0.9162], ["N", 0.1848, 0.8641, 0.6303], ["Tm", 0.9655, 0.9783, 0.8293], ["O", 0.6367, 0.2002, 0.8124], ["Tm", 0.5085, 0.3718, 0.7074], ["N", 0.9553, 0.4534, 0.6337], ["O", 0.3062, 0.3539, 0.7262], ["Tm", 0.0669, 0.7821, 0.8861], ["Tm", 0.0013, 0.8414, 0.6548], ["O", 0.5096, 0.5809, 0.6793], ["Tm", 0.147, 0.6511, 0.6454], ["N", 0.5911, 0.8005, 0.7913], ["N", 0.846, 0.0727, 0.8085], ["Sc", 0.6566, 0.9076, 0.8326], ["Sc", 0.8217, 0.0011, 0.6581], ["O", 0.3366, 0.6627, 0.628], ["O", 0.487, 0.2162, 0.8586], ["Sc", 0.0173, 0.5252, 0.7579], ["O", 0.4935, 0.4484, 0.7936], ["N", 0.0095, 0.6939, 0.7398], ["Tm", 0.4326, 0.7989, 0.7622], ["N", 0.366, 0.1493, 0.802], ["Sc", 0.2707, 0.9646, 0.9431], ["O", 0.4535, 0.7197, 0.7211], ["Tm", 0.866, 0.2213, 0.721], ["N", 0.8852, 0.2988, 0.8617], ["Sc", 0.1569, 0.2016, 0.9396], ["N", 0.3781, 0.6774, 0.9583], ["O", 0.825, 0.7093, 0.9633], ["Tm", 0.8479, 0.5846, 0.7034], ["Tm", 0.7091, 0.3508, 0.8713], ["O", 0.1651, 0.317, 0.628], ["Tm", 0.2788, 0.9902, 0.769], ["O", 0.6665, 0.5632, 0.7264], ["Tm", 0.868, 0.8921, 0.9374], ["Tm", 0.2127, 0.6492, 0.8146], ["O", 0.7121, 0.3761, 0.962], ["Tm", 0.3286, 0.2809, 0.7683], ["O", 0.67, 0.4288, 0.9081], ["O", 0.9622, 0.986, 0.6316], ["O", 0.5594, 0.7092, 0.9032], ["O", 0.3119, 0.1581, 0.9617], ["Sc", 0.9312, 0.1355, 0.8768], ["Tm", 0.0251, 0.321, 0.6564], ["O", 0.0076, 0.5705, 0.9096], ["O", 0.86, 0.7675, 0.7983], ["Tm", 0.7202, 0.299, 0.6514], ["Sc", 0.4224, 0.6835, 0.8684], ["O", 0.6519, 0.8076, 0.6335], ["Sc", 0.754, 0.9649, 0.7717], ["O", 0.7918, 0.8669, 0.7394], ["N", 0.9779, 0.1512, 0.6889], ["O", 0.8101, 0.7439, 0.6829], ["O", 0.9965, 0.519, 0.8018], ["Tm", 0.5275, 0.8613, 0.9367], ["N", 0.518, 0.1687, 0.6216], ["Tm", 0.2578, 0.5155, 0.7197], ["O", 0.3315, 0.865, 0.7975], ["Tm", 0.2838, 0.1712, 0.8786], ["O", 0.4773, 0.8763, 0.852], ["N", 0.7212, 0.5022, 0.8401], ["N", 0.16, 0.9733, 0.6875], ["O", 0.469, 0.2384, 0.7443], ["Tm", 0.6232, 0.2023, 0.7655], ["Sc", 0.6301, 0.6481, 0.8038], ["Tm", 0.4703, 0.7462, 0.6629], ["O", 0.5087, 0.4719, 0.9607], ["O", 0.0356, 0.6771, 0.6788], ["Sc", 0.6548, 0.7332, 0.7118], ["O", 0.0352, 0.4324, 0.7218], ["Sc", 0.9197, 0.6396, 0.8258], ["O", 0.3504, 0.2466, 0.6757], ["Tm", 0.5511, 0.9939, 0.7071], ["Tm", 0.1866, 0.8196, 0.7083], ["N", 0.2387, 0.9831, 0.9014], ["Tm", 0.7374, 0.7168, 0.8732], ["Tm", 0.8626, 0.2783, 0.8145], ["O", 0.8423, 0.6712, 0.6277], ["O", 0.819, 0.154, 0.6335], ["N", 0.3302, 0.3108, 0.9135], ["Tm", 0.8394, 0.5668, 0.9353], ["O", 0.3664, 0.9244, 0.7367], ["N", 0.0983, 0.672, 0.85], ["Tm", 0.3433, 0.4105, 0.654], ["O", 0.1648, 0.3731, 0.9593], ["O", 0.6983, 0.8914, 0.9607], ["Sc", 0.5361, 0.3319, 0.8203], ["O", 0.2325, 0.5971, 0.7641], ["Tm", 0.4086, 0.5277, 0.9287], ["Sc", 0.1482, 0.1295, 0.7067], ["O", 0.6567, 0.9006, 0.6857], ["N", 0.1325, 0.7602, 0.9588], ["O", 0.0351, 0.0168, 0.9635], ["N", 0.703, 0.213, 0.6937], ["O", 0.3724, 0.8769, 0.6764], ["N", 0.6498, 0.0373, 0.749], ["Tm", 0.165, 0.5901, 0.942], ["N", 0.8027, 0.9375, 0.8625], ["O", 0.9444, 0.7987, 0.8524], ["N", 0.1343, 0.0549, 0.7529]]}, "definitions": "The barrier for holes is the channel's valence edge less the insulator's, and that for electrons is the insulator's conduction edge less the channel's. By our own rule, the glass's valence edge passes over one filled level for every 20 anions, which in oxides usually puts it 0.2 to 0.7 eV under the highest, and with nitrogen can put it further. Its conduction edge passes over up to as many empty levels that are spread over fewer than ten atoms.", "run_times": ["r²SCAN and HSE06 on the channel's crystal in our DFT code (4 atoms): 11 s on 16 vCPUs (Intel Xeon).", "melt, quench and vibrations of the glass with PET-MAD, 6 runs (106 atoms): 670 to 1,798 s each on 4 vCPUs (AMD EPYC, Intel Xeon).", "r²SCAN relaxation of the glass in our DFT code, 6 runs (106 atoms): 240 to 639 s each on 16 vCPUs (Intel Xeon).", "levels of the glass in our DFT code, once with HSE06 and twice with dielectric-dependent PBE0, 6 runs (106 atoms): 385 to 1,136 s each on 16 vCPUs (Intel Xeon).", "melt and quench of the insulator on the channel with PET-MAD, 10 runs (284 atoms): 977 to 1,979 s each on 16 vCPUs (AMD EPYC, Intel Xeon).", "r²SCAN relaxation of the stack in our DFT code, 10 runs (374 atoms): 636 to 2,312 s each on 16 vCPUs (Intel Xeon)."]}